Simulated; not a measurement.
{"material": "amorphous SiO₂/largely crystalline HfO₂ with an oxide layer of 75% Na and 25% Dy", "family": "dipole layers between amorphous silica and largely crystalline hafnia", "design": {"dopant": "Na", "codopant": "Dy", "share": 25}, "added_cations_1e14_per_cm2": {"Dy": 1.81, "Na": 5.44}, "method": "Learned potentials made this structure. NEP89 quenched the two films, and PET-MAD relaxed them, and then, with every mass set to 25 u, melted the middle of the stack at 5000 K, held it at 3200 K for 4.5 ps, cooled it to 1400 K in 9 ps and then to 100 K, and relaxed it. r²SCAN in our DFT code at 500 eV (PAW, Γ point, dipole correction) then relaxed it for up to 12 steps, towards 0.12 eV/Å. Atoms tagged 0 stayed where the potentials put them, and those tagged 2 moved as one body. The undoped stacks' and crystalline oxides' values were calculated beforehand in our DFT code, with the same PAW files. A threshold shift is the vacuum step of a blank, which is the same stack with a layer of HfO₂, less this stack's. The learned potential is poor for open 4f shells, so it melted Y in place of Dy, and only the DFT relaxation tells the two apart. There Dy is trivalent, with its 4f electrons held in the core, so their levels are left out of the gap.", "check_against_measurements": "This method missed its check: for six elements, differences between mean shifts were 0.32 V off, where 0.25 was allowed and predicting no change gives 0.44. That supports a large change's direction, and not its size. The other quantities are unchecked. Measured with Dy alone, in other stacks: about −0.25 V from a 1 nm cap, of which an unknown share reached the interface (Van Elshocht et al., Journal of Vacuum Science and Technology B 27, 209, 2009). No measured shift was compared for Na.", "limits": "There is no silicon channel, gate metal or fixed charge, and the layer was put at the interface by hand. The potentials have no explicit long-range electrostatics. PET-MAD's energies favour large dipoles more than r²SCAN's do, so it probably exaggerates differences between layers. The slab's free faces can set its gap. The melt's height is fixed by an assumed volume for each oxide, which the added thickness mostly repeats.", "note": "This is one small glass. Its step scatters from glass to glass by 0.6 to 1.2 V, depending on the layer, so only the mean of many is a prediction. A state's shares are as our DFT code divides it among the atoms, and another division would give other shares.", "caution": "Some of these results are doubtful; see the notes after them.", "zero_of_the_shifts": "The blank only adds HfO₂ to HfO₂, which should shift nothing, yet its vacuum step lies 0.26 ± 0.05 V from that of the stack with no layer, for an unknown cause. So the zero of these shifts is unsure by about that much, and those from the blank were mostly more negative than the measured ones.", "threshold_shift_of_all_cells_V": {"mean": -1.34, "standard_error": 0.082, "cells": 127, "mean_from_the_stack_with_no_layer": -1.087}, "r2SCAN": {"vacuum_step_hafnia_less_silica_eV": -0.192, "slab_gap_eV": 3.965, "highest_filled_state_shares": {"O": 0.93, "Si": 0.0, "Hf": 0.07, "Na": 0.0, "Dy": 0.0}, "lowest_empty_state_shares": {"O": 0.61, "Si": 0.11, "Hf": 0.08, "Na": 0.11, "Dy": 0.08}, "threshold_shift_V": -1.637, "largest_force_left_eV_per_angstrom": 0.074, "dopants": {"Dy": {"effective_coordination_number": 4.4, "oxygen_bond_angstrom": 2.189, "share_of_its_oxygens_on_Si": 0.56, "share_of_its_oxygens_on_Hf": 0.56}, "Na": {"effective_coordination_number": 4.3, "oxygen_bond_angstrom": 2.382, "share_of_its_oxygens_on_Si": 0.61, "share_of_its_oxygens_on_Hf": 0.61}}, "Si_O_Si_bridges": 43, "oxygens_on_one_Si": 10, "O_O_bonds": 0}, "structure_from_the_learned_potentials": {"cell_angstrom": [10.5, 10.5, 28.0], "elements": "O O Si O O Si O O O O Si Si O Si O O Si Si Si O Si O O O Si Si O O O O Si Si O O O O Si O O O O O Si O Si Si O Si O O O O Si O O O O O O O O Si O Si Si Si O O Si O O O O O Hf O O O O O O Hf Hf Hf Hf O Hf Hf O O O O O O O Hf O Hf O O O O O O Hf O Hf Hf O O Hf O Hf O O O O O Hf Hf Hf O O Hf O O O Hf O O O Hf Hf O O Hf O O O O Hf Hf O O O Na O Na Na Na Na O Na O Dy O O Dy", "tags": "10011100110111100111001010010100011010000001010000110001011001111111010121122121211112211111222221211221122211222122111111112222111221221211222211111111111111", "positions_angstrom": [[0.295, 6.101, 10.53], [4.109, 6.675, 7.391], [1.584, 4.051, 7.914], [9.082, 0.265, 11.807], [8.043, 6.447, 10.191], [1.485, 4.976, 10.853], [2.352, 7.379, 5.638], [8.678, 5.124, 7.531], [4.16, 1.615, 10.35], [8.644, 3.313, 9.64], [1.629, 8.667, 6.358], [9.372, 6.536, 11.196], [3.03, 10.016, 15.051], [1.292, 9.279, 9.346], [6.567, 2.044, 11.204], [1.655, 8.47, 7.984], [7.398, 9.168, 8.447], [3.148, 9.012, 11.408], [9.119, 9.527, 10.806], [6.82, 4.462, 11.186], [3.836, 0.393, 6.216], [2.869, 3.189, 7.446], [4.75, 5.81, 13.546], [0.127, 3.354, 7.75], [4.18, 6.308, 12.15], [7.943, 5.652, 6.167], [7.91, 9.407, 5.347], [1.881, 8.42, 10.582], [6.96, 10.434, 7.527], [2.633, 10.191, 12.382], [5.672, 6.67, 7.81], [6.789, 10.482, 5.906], [5.194, 10.15, 5.666], [1.998, 0.278, 9.392], [3.756, 7.898, 12.388], [5.534, 3.272, 6.572], [1.965, 10.416, 13.895], [0.074, 8.82, 5.87], [6.182, 8.06, 8.506], [6.534, 6.389, 6.479], [7.602, 4.289, 5.295], [2.514, 9.981, 5.964], [3.943, 3.288, 6.216], [4.131, 9.595, 10.215], [9.007, 8.393, 6.073], [4.969, 1.768, 11.759], [3.984, 0.674, 7.821], [2.973, 6.073, 6.385], [8.116, 2.613, 7.198], [3.692, 1.853, 5.462], [0.86, 3.791, 11.713], [1.909, 4.327, 9.449], [9.042, 3.619, 8.045], [3.614, 4.779, 5.562], [7.008, 1.477, 5.262], [5.429, 6.547, 11.086], [8.846, 6.849, 5.52], [2.859, 5.624, 11.487], [8.646, 2.814, 12.361], [8.65, 8.45, 7.671], [5.913, 5.393, 8.779], [3.637, 0.433, 9.381], [10.262, 9.659, 9.649], [7.782, 3.175, 11.039], [2.826, 2.796, 13.873], [6.562, 5.75, 10.255], [9.147, 5.698, 12.527], [3.775, 2.454, 15.143], [7.038, 2.917, 6.032], [7.726, 9.554, 9.96], [1.665, 5.462, 7.136], [3.997, 2.778, 12.626], [0.48, 6.065, 22.732], [7.338, 1.96, 14.81], [0.859, 4.449, 18.746], [8.12, 7.806, 20.723], [5.4, 0.811, 20.918], [4.302, 9.486, 19.045], [8.165, 2.555, 22.678], [7.132, 6.848, 17.703], [0.475, 2.565, 22.737], [5.4, 7.799, 18.355], [8.873, 5.714, 16.685], [0.962, 7.46, 18.059], [3.661, 2.443, 17.153], [0.473, 9.568, 22.738], [6.873, 4.306, 22.305], [8.451, 8.066, 18.674], [4.728, 0.636, 17.134], [8.548, 6.665, 15.016], [6.826, 9.3, 18.659], [4.907, 5.947, 19.043], [8.121, 4.304, 20.72], [8.165, 9.551, 22.684], [5.4, 4.311, 20.915], [1.622, 7.816, 22.309], [0.15, 0.813, 20.921], [8.36, 2.384, 16.473], [2.87, 7.822, 20.722], [4.796, 2.54, 19.06], [1.753, 6.112, 19.202], [8.12, 0.803, 20.725], [5.4, 7.814, 20.917], [2.226, 7.716, 16.604], [3.084, 9.634, 17.14], [0.148, 7.816, 20.922], [4.285, 2.562, 21.204], [6.871, 7.806, 22.308], [9.702, 0.925, 16.753], [1.482, 9.387, 18.423], [1.62, 0.816, 22.312], [8.17, 6.05, 22.678], [9.536, 2.56, 21.207], [9.552, 9.693, 19.127], [5.724, 2.559, 22.732], [2.916, 9.567, 22.683], [9.504, 6.268, 19.045], [7.178, 1.778, 17.974], [5.965, 4.266, 18.548], [7.554, 0.912, 13.087], [5.881, 0.611, 18.762], [7.715, 4.219, 17.507], [1.734, 1.556, 13.709], [0.323, 0.702, 18.368], [2.871, 4.314, 20.719], [2.921, 6.066, 22.673], [2.918, 2.569, 22.681], [9.538, 6.06, 21.206], [5.51, 0.619, 12.779], [2.281, 3.703, 17.71], [9.645, 7.96, 17.024], [9.534, 9.563, 21.21], [6.869, 0.806, 22.31], [2.126, 1.036, 17.399], [5.727, 6.06, 22.729], [4.288, 6.063, 21.201], [4.987, 4.047, 16.92], [0.15, 4.311, 20.921], [9.312, 3.936, 15.559], [0.602, 9.616, 14.077], [1.625, 4.313, 22.307], [4.283, 9.563, 21.208], [5.723, 9.559, 22.736], [2.871, 0.82, 20.726], [7.71, 9.776, 14.119], [0.693, 1.559, 11.27], [0.358, 5.508, 17.055], [3.78, 7.713, 14.738], [5.283, 0.201, 15.008], [2.461, 5.312, 16.046], [7.044, 6.508, 13.365], [10.3, 2.588, 19.024], [5.505, 3.931, 14.668], [1.94, 4.1, 14.157], [10.215, 4.108, 13.528], [9.354, 8.132, 11.608], [4.72, 8.362, 16.666], [9.362, 8.702, 14.906]]}, "structure_after_r2SCAN": {"cell_angstrom": [10.5, 10.5, 28.0], "elements": "O O Si O O Si O O O O Si Si O Si O O Si Si Si O Si O O O Si Si O O O O Si Si O O O O Si O O O O O Si O Si Si O Si O O O O Si O O O O O O O O Si O Si Si Si O O Si O O O O O Hf O O O O O O Hf Hf Hf Hf O Hf Hf O O O O O O O Hf O Hf O O O O O O Hf O Hf Hf O O Hf O Hf O O O O O Hf Hf Hf O O Hf O O O Hf O O O Hf Hf O O Hf O O O O Hf Hf O O O Na O Na Na Na Na O Na O Dy O O Dy", "tags": "10011100110111100111001010010100011010000001010000110001011001111111010121122121211112211111222221211221122211222122111111112222111221221211222211111111111111", "positions_angstrom": [[0.301, 6.16, 10.445], [4.109, 6.675, 7.391], [1.584, 4.051, 7.914], [9.074, 0.304, 11.792], [8.043, 6.502, 10.125], [1.489, 5.038, 10.803], [2.352, 7.379, 5.638], [8.678, 5.124, 7.531], [4.202, 1.618, 10.3], [8.658, 3.348, 9.628], [1.629, 8.667, 6.358], [9.376, 6.575, 11.125], [3.072, 10.138, 14.927], [1.291, 9.296, 9.341], [6.581, 2.121, 11.147], [1.655, 8.47, 7.984], [7.398, 9.168, 8.447], [3.168, 9.049, 11.371], [9.117, 9.564, 10.799], [6.858, 4.531, 11.194], [3.836, 0.393, 6.216], [2.869, 3.189, 7.446], [4.75, 5.851, 13.507], [0.127, 3.354, 7.75], [4.18, 6.355, 12.116], [7.943, 5.652, 6.167], [7.91, 9.407, 5.347], [1.88, 8.45, 10.584], [6.96, 10.434, 7.527], [2.706, 10.292, 12.28], [5.672, 6.67, 7.81], [6.789, 10.482, 5.906], [5.194, 10.15, 5.666], [2.004, 0.288, 9.376], [3.773, 7.948, 12.363], [5.534, 3.272, 6.572], [2.022, 10.549, 13.778], [0.074, 8.82, 5.87], [6.182, 8.06, 8.506], [6.534, 6.389, 6.479], [7.602, 4.289, 5.295], [2.514, 9.981, 5.964], [3.943, 3.288, 6.216], [4.149, 9.582, 10.158], [9.007, 8.393, 6.073], [4.988, 1.849, 11.707], [3.984, 0.674, 7.821], [2.973, 6.073, 6.385], [8.116, 2.613, 7.198], [3.692, 1.853, 5.462], [0.845, 3.84, 11.622], [1.958, 4.37, 9.423], [9.042, 3.619, 8.045], [3.614, 4.779, 5.562], [7.008, 1.477, 5.262], [5.427, 6.589, 11.048], [8.846, 6.849, 5.52], [2.845, 5.704, 11.447], [8.678, 2.857, 12.328], [8.65, 8.45, 7.671], [5.913, 5.393, 8.779], [3.643, 0.433, 9.372], [10.26, 9.682, 9.636], [7.803, 3.234, 11.025], [2.85, 2.939, 13.729], [6.573, 5.793, 10.24], [9.141, 5.691, 12.415], [3.796, 2.613, 14.984], [7.038, 2.917, 6.032], [7.724, 9.573, 9.953], [1.665, 5.462, 7.136], [4.005, 2.913, 12.475], [0.529, 6.22, 22.523], [7.427, 2.133, 14.764], [0.943, 4.583, 18.572], [8.169, 7.962, 20.514], [5.449, 0.966, 20.709], [4.375, 9.63, 18.84], [8.214, 2.71, 22.468], [7.245, 7.123, 17.391], [0.524, 2.72, 22.528], [5.505, 7.956, 18.115], [8.988, 5.903, 16.549], [1.054, 7.62, 17.963], [3.728, 2.58, 16.979], [0.522, 9.723, 22.529], [6.921, 4.461, 22.096], [8.522, 8.256, 18.468], [4.831, 0.794, 16.946], [8.714, 6.79, 14.827], [6.901, 9.497, 18.462], [5.057, 6.102, 18.819], [8.169, 4.459, 20.51], [8.213, 9.707, 22.474], [5.448, 4.466, 20.706], [1.671, 7.972, 22.1], [0.199, 0.968, 20.712], [8.447, 2.579, 16.427], [2.919, 7.977, 20.513], [4.79, 2.67, 18.884], [1.757, 6.247, 19.127], [8.169, 0.958, 20.516], [5.448, 7.969, 20.708], [2.391, 7.835, 16.564], [3.162, 9.802, 17.014], [0.196, 7.971, 20.713], [4.333, 2.717, 20.995], [6.92, 7.962, 22.099], [9.728, 1.049, 16.624], [1.554, 9.564, 18.274], [1.669, 0.971, 22.103], [8.218, 6.206, 22.469], [9.584, 2.716, 20.997], [9.623, 9.861, 18.93], [5.772, 2.714, 22.523], [2.965, 9.722, 22.473], [9.532, 6.444, 18.836], [7.173, 2.119, 17.926], [6.045, 4.342, 18.38], [7.556, 1.032, 13.08], [5.944, 0.782, 18.595], [7.783, 4.463, 17.352], [1.768, 1.682, 13.568], [0.401, 0.858, 18.207], [2.92, 4.469, 20.51], [2.97, 6.221, 22.464], [2.967, 2.724, 22.472], [9.586, 6.215, 20.997], [5.523, 0.746, 12.775], [2.366, 3.856, 17.541], [9.775, 8.126, 16.854], [9.582, 9.718, 21.0], [6.918, 0.961, 22.1], [2.186, 1.187, 17.211], [5.776, 6.215, 22.52], [4.337, 6.218, 20.991], [5.08, 4.158, 16.742], [0.198, 4.466, 20.712], [9.442, 4.066, 15.51], [0.655, 9.745, 13.909], [1.674, 4.469, 22.098], [4.332, 9.718, 20.998], [5.771, 9.714, 22.526], [2.919, 0.975, 20.516], [7.702, 9.91, 14.118], [0.664, 1.6, 11.272], [0.48, 5.694, 16.912], [3.758, 7.791, 14.67], [5.457, -0.084, 14.962], [2.567, 5.436, 15.895], [7.082, 6.526, 13.326], [10.312, 2.753, 18.797], [5.598, 3.953, 14.546], [1.957, 4.241, 14.007], [10.244, 4.178, 13.47], [9.354, 8.16, 11.586], [4.852, 8.569, 16.433], [9.426, 8.845, 14.78]]}, "notes_on_the_results": {"known_limit": "Where our DFT code holds a lanthanide's 4f shell in the core, it uses pslibrary's PAW files with an added f projector. That projector was set by agreement with VASP, so a repeat in VASP isn't wholly independent. "}, "run_times": ["melt and quench of 2 cells with the learned potential PET-MAD, 64 runs (158 atoms): 2,603 to 5,170 s each on 4 vCPUs (AMD EPYC, Intel Xeon).", "r²SCAN relaxation in our DFT code, 127 runs (158 atoms): 119 to 779 s each on 16 vCPUs (AMD EPYC, Intel Xeon).", "HSE06 single point in our DFT code, 4 runs (158 atoms): 431 to 1,361 s each on 16 vCPUs (AMD EPYC, Intel Xeon)."]}